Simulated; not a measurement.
{"material": "amorphous Nb₀.₈Ga₀.₂O₂.₃ on Si", "family": "amorphous insulators on silicon, germanium and other cubic channels", "design": {"channel": "Si", "host": "Nb", "guest": "Ga", "share": 0.2, "nitrogen": 0}, "what": "one periodic stack of amorphous Nb₀.₈Ga₀.₂O₂.₃ and Si(001), with two interfaces", "formula": "Ga7Nb27O94Si88", "method": "A stack is periodic, with two abrupt interfaces on Si(001), and has no native oxide, interlayer, hydrogen or fixed charge. The insulator has just enough extra anions to take the electrons of the faces' cut bonds. The insulator was melted and quenched between the faces by the learned potential PET-MAD, with every mass set to 25 u, under restraints that keep the channel whole, its back bonds free of anions, the anions apart and the film unpolarised. Then r²SCAN relaxed it for up to about eight steps at one k-point, with the channel's inner planes held, and lined up the two sides by the potentials at their atoms. The insulator's edges are medians over 6 cells of the glass alone, which PET-MAD quenched and r²SCAN relaxed. They are from PBE0 with 1/ε∞ of exact exchange, in one snapshot of PET-MAD's zero-point and 300 K vibrations. The channel's edges are HSE06's at r²SCAN's lattice, with the valence edge raised as spin–orbit coupling raises r²SCAN's. The code is our DFT code, but for the channel's lattice and spin–orbit shift and the glass's ε∞, which are VASP's.", "check_against_measurements": {"summary": "This method failed its check, against internal photoemission from one group on 12 channels and photoemission from seven groups on silicon. Between channels, a change in the insulator's conduction edge over the channel's valence edge was 0.68 eV off (root mean square), where 0.5 was allowed and predicting no change gives 0.70. A change of insulator was 0.69 eV off for electrons, against 0.64, and 0.87 for holes, against 0.92. Without silica, both were about twice as far off as predicting no change. Against internal photoemission, the conduction edges of insulators other than silica lay 0.5 eV too low on silicon, on average, and 0.5 eV too high on germanium. Barriers for holes were 0.7 eV too high on average, and Al₂O₃'s and HfO₂'s on silicon 0.9 to 2.3 eV too high. Nine of the alloy channels weren't compared, SiGe among them. The channel's gap, which the barrier for electrons subtracts, is unchecked, as are the density, the permittivity and the bonds.", "properties": {}}, "caveats": ["The potential feels no long-range field, and it sets where the ions near the interface end up, and so the interface's dipole. Melting eight pairs again in r²SCAN moved their mean barriers by up to 0.7 eV, and the standard errors leave that out.", "A stack has a gap if r²SCAN gives it over 0.3 eV at its one k-point. The others are averaged in, and the mean is unsound if they are the majority.", "By our own rule, a cell is partly crystallised if its cations' strongest Bragg peak is over half a perfect crystal's. Glassy ones have 0.15 to 0.4 of it, and some lie between.", "The hybrid's gaps of these glasses can miss those of real films by about 2 eV either way. Silica's is 9.9 eV against a measured 8.9 (Afanas'ev and Stesmans, 2000)."], "this_stack": {"electron_barrier_ev": 0.442, "hole_barrier_ev": 4.038, "r2scan_gap_at_one_k_point_ev": 0.029}, "mean_of_all_stacks": {"electron_barrier_ev": 0.41, "hole_barrier_ev": 4.07, "percent_with_a_gap": 50.0}, "partly_crystallised": false, "strongest_bragg_peak_of_the_cations": 0.213, "mean_atom_of_the_channel_faces": {"bonds_to_insulator_anions": 2.062, "bonds_to_insulator_cations": 0.0, "bonds_along_the_face": 0.0, "share_with_under_four_bonds": 0.0}, "largest_force_left_ev_angstrom": 0.047, "quench_ps": 14.1, "structure_from_learned_potential": {"lattice_angstrom": [[10.88, 0.0, 0.0], [0.0, 10.88, 0.0], [0.0, 0.0, 38.164]], "sites_fractional": [["Si", 0.0126, 0.0333, 0.3564], ["Si", 0.2233, 0.2441, 0.3513], ["Si", 0.0296, 0.5024, 0.3568], ["Si", 0.2243, 0.718, 0.362], ["Si", 0.5063, 0.0786, 0.3758], ["Si", 0.7357, 0.2242, 0.3551], ["Si", 0.524, 0.5231, 0.3563], ["Si", 0.726, 0.7329, 0.3561], ["Si", 0.1274, 0.3824, 0.3148], ["Si", 0.3782, 0.1211, 0.3255], ["Si", 0.1228, 0.8717, 0.327], ["Si", 0.3729, 0.6274, 0.323], ["Si", 0.6267, 0.3737, 0.3224], ["Si", 0.8758, 0.1265, 0.3173], ["Si", 0.626, 0.8713, 0.3188], ["Si", 0.8784, 0.6202, 0.325], ["Si", 0.9997, 0.2524, 0.283], ["Si", 0.2502, 0.995, 0.2886], ["Si", 0.998, 0.7512, 0.2879], ["Si", 0.2582, 0.5063, 0.2837], ["Si", 0.4981, 0.2489, 0.2869], ["Si", 0.7486, 0.997, 0.2843], ["Si", 0.4972, 0.7505, 0.2854], ["Si", 0.753, 0.4997, 0.2866], ["Si", 0.125, 0.125, 0.2494], ["Si", 0.375, 0.375, 0.2494], ["Si", 0.125, 0.625, 0.2494], ["Si", 0.375, 0.875, 0.2494], ["Si", 0.625, 0.125, 0.2494], ["Si", 0.875, 0.375, 0.2494], ["Si", 0.625, 0.625, 0.2494], ["Si", 0.875, 0.875, 0.2494], ["Si", 0.0, 0.0, 0.2138], ["Si", 0.25, 0.25, 0.2138], ["Si", 0.0, 0.5, 0.2138], ["Si", 0.25, 0.75, 0.2138], ["Si", 0.5, 0.0, 0.2138], ["Si", 0.75, 0.25, 0.2138], ["Si", 0.5, 0.5, 0.2138], ["Si", 0.75, 0.75, 0.2138], ["Si", 0.125, 0.375, 0.1782], ["Si", 0.375, 0.125, 0.1782], ["Si", 0.125, 0.875, 0.1782], ["Si", 0.375, 0.625, 0.1782], ["Si", 0.625, 0.375, 0.1782], ["Si", 0.875, 0.125, 0.1782], ["Si", 0.625, 0.875, 0.1782], ["Si", 0.875, 0.625, 0.1782], ["Si", 0.0, 0.25, 0.1425], ["Si", 0.25, 0.0, 0.1425], ["Si", 0.0, 0.75, 0.1425], ["Si", 0.25, 0.5, 0.1425], ["Si", 0.5, 0.25, 0.1425], ["Si", 0.75, 0.0, 0.1425], ["Si", 0.5, 0.75, 0.1425], ["Si", 0.75, 0.5, 0.1425], ["Si", 0.125, 0.125, 0.1069], ["Si", 0.375, 0.375, 0.1069], ["Si", 0.125, 0.625, 0.1069], ["Si", 0.375, 0.875, 0.1069], ["Si", 0.625, 0.125, 0.1069], ["Si", 0.875, 0.375, 0.1069], ["Si", 0.625, 0.625, 0.1069], ["Si", 0.875, 0.875, 0.1069], ["Si", 0.9967, 0.0001, 0.072], ["Si", 0.2497, 0.2507, 0.0719], ["Si", 0.9968, 0.5047, 0.0734], ["Si", 0.2546, 0.7472, 0.072], ["Si", 0.493, 0.0023, 0.0701], ["Si", 0.7473, 0.2518, 0.0714], ["Si", 0.5012, 0.5029, 0.0693], ["Si", 0.7467, 0.7508, 0.0701], ["Si", 0.1252, 0.3823, 0.0403], ["Si", 0.3601, 0.1256, 0.0334], ["Si", 0.1214, 0.8693, 0.0396], ["Si", 0.3781, 0.6299, 0.0331], ["Si", 0.6259, 0.3766, 0.0336], ["Si", 0.8694, 0.121, 0.0369], ["Si", 0.6165, 0.8723, 0.0347], ["Si", 0.8751, 0.6235, 0.0359], ["Si", 0.9915, 0.2634, 0.0076], ["Si", 0.2426, 0.9762, 0.0], ["Si", 0.0256, 0.7259, 0.0029], ["Si", 0.2298, 0.5175, 0.0023], ["Si", 0.5126, 0.2298, 0.0011], ["Si", 0.7202, 0.0185, 0.0017], ["Si", 0.469, 0.784, 0.9949], ["Si", 0.7876, 0.4711, 0.0001], ["Nb", 0.8553, 0.4436, 0.7177], ["O", 0.7757, 0.4482, 0.7604], ["O", 0.4733, 0.5463, 0.843], ["O", 0.497, 0.2665, 0.7232], ["O", 0.393, 0.0125, 0.5151], ["O", 0.0969, 0.2041, 0.8108], ["O", 0.1326, 0.913, 0.6877], ["O", 0.3242, 0.839, 0.743], ["O", 0.9347, 0.7339, 0.8292], ["O", 0.4621, 0.2749, 0.9637], ["O", 0.9072, 0.8693, 0.8953], ["O", 0.9475, 0.0483, 0.3947], ["Ga", 0.7801, 0.6996, 0.8113], ["O", 0.7538, 0.9646, 0.9638], ["O", 0.2484, 0.8124, 0.8336], ["Nb", 0.1887, 0.6222, 0.8945], ["Nb", 0.4858, 0.2354, 0.8442], ["Ga", 0.0683, 0.1863, 0.9306], ["O", 0.2518, 0.6108, 0.7255], ["Nb", 0.7646, 0.0485, 0.9177], ["O", 0.0278, 0.4686, 0.7186], ["O", 0.354, 0.6934, 0.8854], ["O", 0.0551, 0.5755, 0.786], ["O", 0.2808, 0.6407, 0.7923], ["O", 0.5068, 0.7518, 0.4458], ["Ga", 0.0644, 0.9947, 0.6512], ["O", 0.255, 0.3121, 0.389], ["Nb", 0.145, 0.9518, 0.5855], ["O", 0.6205, 0.3523, 0.8513], ["O", 0.2933, 0.4519, 0.9694], ["O", 0.6231, 0.6289, 0.3671], ["O", 0.8686, 0.0158, 0.7953], ["Nb", 0.7188, 0.3843, 0.8057], ["Nb", 0.3946, 0.6911, 0.83], ["O", 0.729, 0.8665, 0.707], ["O", 0.4631, 0.0055, 0.7049], ["Nb", 0.1697, 0.9115, 0.7353], ["O", 0.7925, 0.5824, 0.6963], ["O", 0.4567, 0.5029, 0.7575], ["O", 0.1292, 0.0091, 0.5386], ["Nb", 0.6739, 0.7165, 0.6887], ["O", 0.6098, 0.6869, 0.8908], ["O", 0.5106, 0.9484, 0.3968], ["O", 0.498, 0.769, 0.953], ["Nb", 0.4254, 0.3386, 0.7628], ["O", 0.1459, 0.8034, 0.9052], ["O", 0.6177, 0.9415, 0.9049], ["Nb", 0.8729, 0.1483, 0.7079], ["O", 0.6135, 0.9675, 0.7728], ["O", 0.1623, 0.9731, 0.9639], ["O", 0.1886, 0.0594, 0.6202], ["Nb", 0.2312, 0.9622, 0.867], ["O", 0.2294, 0.2409, 0.9277], ["Ga", 0.9536, 0.1687, 0.7915], ["O", 0.7904, 0.2622, 0.3938], ["O", 0.2682, 0.8483, 0.5657], ["Nb", 0.5264, 0.0921, 0.7372], ["O", 0.3693, 0.3599, 0.459], ["Nb", 0.0999, 0.7344, 0.8119], ["O", 0.5176, 0.6879, 0.711], ["Nb", 0.8916, 0.9271, 0.8482], ["O", 0.3973, 0.1338, 0.7701], ["O", 0.3034, 0.0748, 0.8376], ["O", 0.3601, 0.8857, 0.9942], ["O", 0.4767, 0.181, 0.4063], ["Nb", 0.3538, 0.3481, 0.9298], ["O", 0.7097, 0.193, 0.9252], ["Nb", 0.9616, 0.2318, 0.4039], ["O", 0.1744, 0.0583, 0.7565], ["O", 0.4867, 0.836, 0.8465], ["O", 0.3633, 0.3016, 0.8132], ["O", 0.5667, 0.088, 0.8396], ["Nb", 0.1528, 0.5084, 0.7511], ["O", 0.3595, 0.9333, 0.899], ["Nb", 0.6033, 0.5199, 0.8792], ["O", 0.6162, 0.1244, 0.996], ["O", 0.2455, 0.3634, 0.7567], ["O", 0.127, 0.6222, 0.9901], ["O", 0.7813, 0.5238, 0.96], ["O", 0.8094, 0.312, 0.6906], ["O", 0.7552, 0.7953, 0.3946], ["O", 0.4769, 0.4715, 0.3945], ["O", 0.7153, 0.1002, 0.7262], ["Nb", 0.3994, 0.3338, 0.4157], ["O", 0.8445, 0.2821, 0.8132], ["Ga", 0.3462, 0.7742, 0.4402], ["O", 0.2769, 0.7702, 0.3987], ["O", 0.5859, 0.2934, 0.7877], ["Ga", 0.5891, 0.9366, 0.8207], ["O", 0.9423, 0.0622, 0.9346], ["O", 0.9989, 0.3988, 0.3863], ["O", 0.0629, 0.9198, 0.8371], ["Nb", 0.5, 0.8212, 0.9044], ["O", 0.0188, 0.8903, 0.6129], ["O", 0.7169, 0.5537, 0.8236], ["O", 0.1398, 0.6066, 0.8499], ["O", 0.4261, 0.2517, 0.8879], ["O", 0.1095, 0.1542, 0.366], ["Ga", 0.2438, 0.1512, 0.7956], ["Nb", 0.0383, 0.9059, 0.9317], ["O", 0.7825, 0.4888, 0.8887], ["O", 0.9429, 0.2361, 0.7448], ["Nb", 0.406, 0.6816, 0.7481], ["Nb", 0.2693, 0.9183, 0.5181], ["O", 0.6911, 0.9468, 0.4564], ["O", 0.5122, 0.4614, 0.914], ["O", 0.1263, 0.6074, 0.3717], ["O", 0.6449, 0.1072, 0.3629], ["O", 0.8277, 0.0685, 0.8675], ["O", 0.9684, 0.3201, 0.9183], ["O", 0.9557, 0.1085, 0.6665], ["O", 0.1223, 0.045, 0.8968], ["O", 0.991, 0.2398, 0.4475], ["O", 0.026, 0.5788, 0.9181], ["O", 0.4985, 0.7271, 0.7882], ["Nb", 0.6263, 0.8579, 0.4248], ["Nb", 0.896, 0.4697, 0.9236], ["O", 0.9815, 0.7983, 0.9674], ["O", 0.7932, 0.766, 0.7674], ["O", 0.2584, 0.4716, 0.9026], ["O", 0.7321, 0.8493, 0.8333], ["O", 0.6517, 0.73, 0.6449], ["O", 0.259, 0.8152, 0.4778], ["Nb", 0.7844, 0.9282, 0.7527], ["O", 0.8927, 0.3651, 0.9916], ["O", 0.9271, 0.99, 0.729], ["O", 0.0764, 0.2027, 0.9788], ["O", 0.0826, 0.8092, 0.7671]]}, "structure_after_r2scan": {"lattice_angstrom": [[10.88, 0.0, 0.0], [0.0, 10.88, 0.0], [0.0, 0.0, 38.164]], "sites_fractional": [["Si", 0.0101, 0.0377, 0.3558], ["Si", 0.2205, 0.2488, 0.3505], ["Si", 0.0269, 0.5046, 0.3553], ["Si", 0.2216, 0.7209, 0.3599], ["Si", 0.5016, 0.0822, 0.3749], ["Si", 0.7314, 0.2275, 0.3543], ["Si", 0.5214, 0.5263, 0.3552], ["Si", 0.7222, 0.737, 0.3544], ["Si", 0.1248, 0.3847, 0.3136], ["Si", 0.3748, 0.1245, 0.3251], ["Si", 0.1201, 0.8751, 0.3264], ["Si", 0.3713, 0.6298, 0.3222], ["Si", 0.6242, 0.3766, 0.3217], ["Si", 0.8728, 0.128, 0.317], ["Si", 0.6193, 0.8772, 0.3185], ["Si", 0.8756, 0.6231, 0.3244], ["Si", 0.9986, 0.2515, 0.2826], ["Si", 0.2497, 0.9962, 0.2882], ["Si", 0.998, 0.7513, 0.2873], ["Si", 0.2581, 0.5069, 0.2831], ["Si", 0.4975, 0.2493, 0.2866], ["Si", 0.7474, 0.9967, 0.284], ["Si", 0.498, 0.7503, 0.2847], ["Si", 0.7526, 0.5006, 0.2861], ["Si", 0.125, 0.125, 0.2494], ["Si", 0.375, 0.375, 0.2494], ["Si", 0.125, 0.625, 0.2494], ["Si", 0.375, 0.875, 0.2494], ["Si", 0.625, 0.125, 0.2494], ["Si", 0.875, 0.375, 0.2494], ["Si", 0.625, 0.625, 0.2494], ["Si", 0.875, 0.875, 0.2494], ["Si", 0.0, 0.0, 0.2138], ["Si", 0.25, 0.25, 0.2138], ["Si", 0.0, 0.5, 0.2138], ["Si", 0.25, 0.75, 0.2138], ["Si", 0.5, 0.0, 0.2138], ["Si", 0.75, 0.25, 0.2138], ["Si", 0.5, 0.5, 0.2138], ["Si", 0.75, 0.75, 0.2138], ["Si", 0.125, 0.375, 0.1782], ["Si", 0.375, 0.125, 0.1782], ["Si", 0.125, 0.875, 0.1782], ["Si", 0.375, 0.625, 0.1782], ["Si", 0.625, 0.375, 0.1782], ["Si", 0.875, 0.125, 0.1782], ["Si", 0.625, 0.875, 0.1782], ["Si", 0.875, 0.625, 0.1782], ["Si", 0.0, 0.25, 0.1425], ["Si", 0.25, 0.0, 0.1425], ["Si", 0.0, 0.75, 0.1425], ["Si", 0.25, 0.5, 0.1425], ["Si", 0.5, 0.25, 0.1425], ["Si", 0.75, 0.0, 0.1425], ["Si", 0.5, 0.75, 0.1425], ["Si", 0.75, 0.5, 0.1425], ["Si", 0.125, 0.125, 0.1069], ["Si", 0.375, 0.375, 0.1069], ["Si", 0.125, 0.625, 0.1069], ["Si", 0.375, 0.875, 0.1069], ["Si", 0.625, 0.125, 0.1069], ["Si", 0.875, 0.375, 0.1069], ["Si", 0.625, 0.625, 0.1069], ["Si", 0.875, 0.875, 0.1069], ["Si", 0.9972, 0.0009, 0.0715], ["Si", 0.2501, 0.25, 0.0716], ["Si", 0.9994, 0.5023, 0.073], ["Si", 0.2568, 0.7452, 0.072], ["Si", 0.4951, 0.0002, 0.0702], ["Si", 0.7496, 0.2505, 0.0711], ["Si", 0.5046, 0.5005, 0.0692], ["Si", 0.7491, 0.7488, 0.0701], ["Si", 0.1271, 0.3814, 0.0389], ["Si", 0.3636, 0.1245, 0.0335], ["Si", 0.1242, 0.8686, 0.0396], ["Si", 0.3819, 0.6277, 0.0329], ["Si", 0.6304, 0.3747, 0.0325], ["Si", 0.8727, 0.1246, 0.0353], ["Si", 0.621, 0.8719, 0.0345], ["Si", 0.8778, 0.6216, 0.0353], ["Si", 0.9946, 0.2668, 0.0049], ["Si", 0.2503, 0.9727, 0.001], ["Si", 0.032, 0.7221, 0.0035], ["Si", 0.235, 0.5159, 0.0019], ["Si", 0.5171, 0.2258, 0.0012], ["Si", 0.7237, 0.0186, 0.0016], ["Si", 0.4738, 0.7825, 0.9961], ["Si", 0.79, 0.4724, 0.9987], ["Nb", 0.8294, 0.4476, 0.7136], ["O", 0.7625, 0.4424, 0.7579], ["O", 0.4848, 0.542, 0.8433], ["O", 0.5044, 0.2573, 0.7233], ["O", 0.3971, 0.0472, 0.5076], ["O", 0.1025, 0.1974, 0.8128], ["O", 0.1494, 0.9211, 0.6863], ["O", 0.311, 0.8313, 0.7427], ["O", 0.9448, 0.7227, 0.8293], ["O", 0.4641, 0.2693, 0.9634], ["O", 0.9168, 0.8562, 0.8963], ["O", 0.9459, 0.0535, 0.3943], ["Ga", 0.7908, 0.6907, 0.8116], ["O", 0.7627, 0.9633, 0.9638], ["O", 0.2586, 0.8136, 0.8343], ["Nb", 0.1927, 0.6168, 0.8967], ["Nb", 0.4872, 0.2298, 0.8419], ["Ga", 0.0762, 0.1815, 0.9291], ["O", 0.2408, 0.598, 0.7281], ["Nb", 0.7709, 0.0435, 0.9179], ["O", 0.0002, 0.4748, 0.7162], ["O", 0.3628, 0.692, 0.8861], ["O", 0.0696, 0.561, 0.7861], ["O", 0.2865, 0.6425, 0.7955], ["O", 0.5054, 0.7541, 0.4438], ["Ga", 0.0886, 0.0099, 0.6505], ["O", 0.2522, 0.318, 0.3878], ["Nb", 0.1698, 0.9795, 0.5839], ["O", 0.6249, 0.3466, 0.8506], ["O", 0.2957, 0.4513, 0.9678], ["O", 0.6204, 0.6324, 0.3657], ["O", 0.8788, 0.0065, 0.794], ["Nb", 0.7195, 0.3774, 0.8053], ["Nb", 0.4027, 0.6864, 0.8323], ["O", 0.7344, 0.8586, 0.708], ["O", 0.4844, 0.9944, 0.7067], ["Nb", 0.1588, 0.9117, 0.7351], ["O", 0.7549, 0.5755, 0.6897], ["O", 0.4489, 0.4955, 0.7561], ["O", 0.1435, 0.0365, 0.5375], ["Nb", 0.6531, 0.7258, 0.6869], ["O", 0.6173, 0.6797, 0.8905], ["O", 0.5032, 0.9511, 0.3956], ["O", 0.5091, 0.762, 0.9539], ["Nb", 0.4201, 0.3317, 0.7608], ["O", 0.1563, 0.801, 0.9062], ["O", 0.6278, 0.9329, 0.9044], ["Nb", 0.8876, 0.1418, 0.7092], ["O", 0.6258, 0.9601, 0.7742], ["O", 0.1683, 0.9738, 0.9644], ["O", 0.2097, 0.0838, 0.6199], ["Nb", 0.2448, 0.9566, 0.8687], ["O", 0.2372, 0.2376, 0.9259], ["Ga", 0.9614, 0.1593, 0.7929], ["O", 0.7848, 0.2689, 0.3926], ["O", 0.2943, 0.8826, 0.5625], ["Nb", 0.5389, 0.0862, 0.7392], ["O", 0.3623, 0.3658, 0.4582], ["Nb", 0.1121, 0.7321, 0.8123], ["O", 0.5033, 0.6893, 0.7107], ["Nb", 0.9017, 0.9119, 0.8504], ["O", 0.4038, 0.1217, 0.7701], ["O", 0.3138, 0.0704, 0.8383], ["O", 0.3653, 0.8835, 0.9911], ["O", 0.4709, 0.1844, 0.4054], ["Nb", 0.3604, 0.3453, 0.9298], ["O", 0.7171, 0.1888, 0.9243], ["Nb", 0.9553, 0.2374, 0.4032], ["O", 0.1783, 0.053, 0.7583], ["O", 0.4977, 0.8304, 0.847], ["O", 0.359, 0.2946, 0.8109], ["O", 0.5735, 0.0849, 0.8391], ["Nb", 0.1367, 0.489, 0.7478], ["O", 0.3724, 0.9307, 0.9002], ["Nb", 0.6158, 0.5106, 0.8801], ["O", 0.6179, 0.1201, 0.9928], ["O", 0.2423, 0.3484, 0.7514], ["O", 0.1339, 0.6216, 0.9889], ["O", 0.776, 0.5273, 0.959], ["O", 0.8087, 0.2997, 0.6915], ["O", 0.7535, 0.8014, 0.3925], ["O", 0.4731, 0.4761, 0.3933], ["O", 0.7306, 0.0927, 0.7285], ["Nb", 0.396, 0.3388, 0.4152], ["O", 0.8457, 0.274, 0.8101], ["Ga", 0.3478, 0.7884, 0.4372], ["O", 0.2715, 0.7739, 0.397], ["O", 0.5815, 0.2902, 0.7881], ["Ga", 0.6008, 0.931, 0.8222], ["O", 0.9506, 0.0562, 0.9331], ["O", 0.9958, 0.4037, 0.3853], ["O", 0.0705, 0.9118, 0.8369], ["Nb", 0.5099, 0.8121, 0.9058], ["O", 0.0473, 0.9089, 0.6104], ["O", 0.7279, 0.5449, 0.8236], ["O", 0.148, 0.6072, 0.852], ["O", 0.4294, 0.2538, 0.8852], ["O", 0.1065, 0.1586, 0.3646], ["Ga", 0.2494, 0.1463, 0.797], ["Nb", 0.0483, 0.9024, 0.9333], ["O", 0.7906, 0.4774, 0.8903], ["O", 0.963, 0.2211, 0.7454], ["Nb", 0.3974, 0.6793, 0.75], ["Nb", 0.2801, 0.9475, 0.5144], ["O", 0.689, 0.9507, 0.4542], ["O", 0.522, 0.4527, 0.9143], ["O", 0.1244, 0.6097, 0.3694], ["O", 0.6411, 0.1104, 0.3623], ["O", 0.8353, 0.0559, 0.8672], ["O", 0.9764, 0.3126, 0.9155], ["O", 0.9763, 0.116, 0.6677], ["O", 0.1312, 0.0403, 0.8962], ["O", 0.9811, 0.2474, 0.4468], ["O", 0.0312, 0.5679, 0.9194], ["O", 0.4995, 0.722, 0.7879], ["Nb", 0.6239, 0.8612, 0.4228], ["Nb", 0.9022, 0.4576, 0.9264], ["O", 0.9875, 0.7952, 0.9676], ["O", 0.8032, 0.7562, 0.7676], ["O", 0.2699, 0.4693, 0.901], ["O", 0.7422, 0.8399, 0.8334], ["O", 0.6258, 0.7573, 0.6439], ["O", 0.2657, 0.8429, 0.4748], ["Nb", 0.7959, 0.919, 0.7535], ["O", 0.901, 0.3715, 0.9851], ["O", 0.9411, 0.9762, 0.7275], ["O", 0.0807, 0.2028, 0.9768], ["O", 0.0817, 0.7995, 0.7676]]}, "definitions": "The barrier for holes is the channel's valence edge less the insulator's, and that for electrons is the insulator's conduction edge less the channel's. By our own rule, the glass's valence edge passes over one filled level for every 20 anions, which in oxides usually puts it 0.2 to 0.7 eV under the highest, and with nitrogen can put it further. Its conduction edge passes over up to as many empty levels that are spread over fewer than ten atoms.", "run_times": ["r²SCAN and HSE06 on the channel's crystal in our DFT code (8 atoms): 26 s on 16 vCPUs (Intel Xeon).", "melt, quench and vibrations of the glass with PET-MAD, 6 runs (99 atoms): 1,712 to 1,786 s each on 4 vCPUs (AMD EPYC).", "r²SCAN relaxation of the glass in our DFT code, 6 runs (99 atoms): 192 to 906 s each on 16 vCPUs (AMD EPYC, Intel Xeon).", "levels of the glass in our DFT code, once with HSE06 and twice with dielectric-dependent PBE0, 6 runs (99 atoms): 352 to 685 s each on 16 vCPUs (AMD EPYC, Intel Xeon).", "melt and quench of the insulator on the channel with PET-MAD, 10 runs (216 atoms): 612 to 1,655 s each on 16 vCPUs (AMD EPYC, Intel Xeon).", "r²SCAN relaxation of the stack in our DFT code, 10 runs (216 atoms): 164 to 648 s each on 16 vCPUs (AMD EPYC, Intel Xeon)."]}